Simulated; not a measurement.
{"formula": "La5Al2Sn2", "space_group": "Cmce", "property": "orbital make-up of the electronic states", "method": {"name": "r²SCAN, with Löwdin's projections of the states", "program": "our DFT code", "known_error": "In our tests on 61 crystals, our DFT code and VASP agreed within 0.05 eV on a centre and 1 point on a share nine times in ten, but another choice of orbitals often changes a share by 10 to 60% of itself, and typically moves a centre by 0.1 eV, or by 0.3 for an early metal's d and 0.7 for a metal's p."}, "notes": ["Our DFT code projects the states on free atoms' orbitals, made orthogonal by Löwdin's method, and our own script averages over energy, so counts and shares are approximate.", "A shell's centre is the mean energy of the middle 80% of its filled states, over all its element's atoms, and its marks are the means around their 10% and 90% points. Its count includes its share of the bonds, so a formally empty shell has one too.", "Energies are from the Fermi level, and states are counted down to −12 eV, or −17 for La 5d, Al 3p, Sn 5s and Sn 5p. A shell may have gaps between its marks, so its centre is a mean and needn't be a level. Weight in a distant band can pull a mark far out, and the centre too.", "Densities of states are of both spins, and are converged to about 5%, except beside narrow peaks and in dips. Those at the Fermi level are averaged over about 0.1 eV, so beside a steep edge they take in its tail.", "The rest of the states lies in shells that aren't named, such as most elements' outer s, or in no orbital, as between the atoms. Most metals' empty p shells aren't projected on, so their neighbours' counts and shares take in part of that weight.", "The d shell of La is wide enough to take in part of the neighbours' states, so its weight in the filled states and at the Fermi level can be too high.", "The f shell of La is empty in the free atom, so its count is mixed in from other states, and its weight in the filled states and at the Fermi level depends much on the projection.", "These states are calculated without spin–orbit coupling, which would split Sn 5p."], "structure": {"cell": {"a": 16.625, "b": 8.449, "c": 8.448}, "sites": [["La", "4a", 0, 0, 0], ["La", "16g", 0.1405, 0.176, 0.3274], ["Al", "8f", 0, 0.1111, 0.6114], ["Sn", "8d", 0.2041, 0, 0]], "relaxed_in": "r²SCAN", "starting_structure": "a calculated one from the Alexandria database"}, "values": {"filled_shells": {"La 5d": {"electrons_per_atom": 2.0, "centre_eV": -1.31, "lower_mark_eV": -4.8, "upper_mark_eV": -0.2}, "La 4f": {"electrons_per_atom": 0.1, "centre_eV": -0.77, "lower_mark_eV": -2.9, "upper_mark_eV": -0.1}, "Al 3p": {"electrons_per_atom": 2.3, "centre_eV": -1.04, "lower_mark_eV": -3.2, "upper_mark_eV": -0.2}, "Sn 5s": {"electrons_per_atom": 1.4, "centre_eV": -6.65, "lower_mark_eV": -7.0, "upper_mark_eV": -5.8}, "Sn 5p": {"electrons_per_atom": 3.0, "centre_eV": -1.25, "lower_mark_eV": -2.2, "upper_mark_eV": -0.3}}, "states_at_the_fermi_level_per_eV_per_atom": 0.67, "mean_states_per_eV_per_atom_in_ranges_from_the_fermi_level": {"−1.5 to 0 eV": 1.11, "−0.3 to 0 eV": 1.09, "0 to 0.3 eV": 0.44, "0 to 1.5 eV": 0.83}, "shares_at_the_fermi_level_percent": {"La 5d": 47, "Al 3p": 23, "Sn 5p": 17, "La 4f": 7, "the rest": 5}, "states_at_the_fermi_level_per_eV_per_atom_of_its_element": {"La 5d": 0.57, "La 4f": 0.081, "Al 3p": 0.7, "Sn 5s": 0.01, "Sn 5p": 0.52}}, "ground_state": {"method": "r²SCAN", "program": "our DFT code", "energy_above_hull_meV_per_atom": 85, "magnetic_order": "none"}, "notes_on_the_results": {"notes": ["Within 1.5 eV of the Fermi level the density of states, per eV and atom and averaged over about 0.1 eV, is highest (1.31) at −0.40 eV. It stays above half of that from −1.73 to +0.03 eV, which reaches beyond those 1.5 eV. Within 1.5 eV of the Fermi level it is lowest (0.38) at +0.15 eV."]}, "run_times": {"this_property": ["Our DFT code, r²SCAN single point with density of states (18 atoms, 5×5×5 k-mesh, 648-point k-mesh for the density of states): 58 s on 16 vCPUs (AMD EPYC)."]}}